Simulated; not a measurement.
{"formula": "CuSn(NH3)2(OH)6", "space_group": "P-1", "property": "effective masses", "method": {"name": "r²SCAN+rVV10 without spin–orbit coupling or phonons, as the bare bands' conductivity masses, averaged over each edge's carriers at 300 K", "program": "The DFT code and BoltzTraP2 26.3.1", "known_error": "We have no test on magnets or on bands as narrow as its electrons' and holes', whose masses depend strongly on the functional, and whose real carriers often hop as small polarons."}, "notes": ["A carrier's mass is the harmonic mean over directions.", "The distance to the next band is the least at one k-point, among the states within 0.1 eV of the edge.", "The moments are held in their order, which a real crystal may have lost at 300 K. Another order, even of nearly the same energy, can halve or double a heavy mass.", "Values are capped at 50 mₑ. A heavier mass is only rough, and the interpolation's noise can make it far too light.", "The remaining notes are on the crystal's structure and ground state.", "r²SCAN binds monovalent Cu in oxides too weakly against divalent Cu and the metal, by about 0.1 eV for each Cu atom in our test against measurement. So it makes Cu₂O unstable against CuO and Cu, though the real one is stable.", "Without a U, the gap in r²SCAN+rVV10 of a compound with moments on an open d shell can be several times too narrow.", "r²SCAN+rVV10 can choose the wrong magnetic order, or give one to a crystal that really has none."], "caution": "Some of these results are doubtful; see the notes after them.", "values": {"electron_mass_mₑ": "over 50", "electron_masses_by_direction_mₑ": {"at 12° from c": "over 50", "at 27° from the normal to the ac plane": "over 50", "at 24° from a": "over 50"}, "electron_density_of_states_mass_mₑ": 24, "effective_density_of_conduction_states_at_300_K_per_cm3": 2.9e+21, "distance_to_the_next_conduction_band_of_its_spin_eV": 1.25, "hole_mass_mₑ": "over 50", "hole_masses_by_direction_mₑ": {"at 15° from c": 30, "at 15° from [110]": "over 50", "at 28° from [1−10]": "over 50"}, "hole_density_of_states_mass_mₑ": 19, "effective_density_of_valence_states_at_300_K_per_cm3": 2.1e+21, "distance_to_the_next_valence_band_of_its_spin_eV": 0.28}, "structure": {"cell": {"a": 4.8, "b": 5.536, "c": 6.584, "alpha": 107.72, "beta": 91.88, "gamma": 93.11}, "sites": [["N", "2i", 0.2541, 0.3101, 0.0541], ["H", "2i", 0.1811, 0.4747, 0.1482], ["H", "2i", 0.2313, 0.6516, 0.6261], ["H", "2i", 0.2873, 0.337, 0.9088], ["H", "2i", 0.3968, 0.9789, 0.2492], ["H", "2i", 0.4255, 0.2945, 0.548], ["H", "2i", 0.4429, 0.2932, 0.1218], ["Cu", "1a", 0, 0, 0], ["Sn", "1b", 0, 0, 0.5], ["O", "2i", 0.2108, 0.8888, 0.2161], ["O", "2i", 0.2466, 0.331, 0.6135], ["O", "2i", 0.283, 0.8329, 0.6477]], "relaxed_in": "r²SCAN+rVV10", "starting_structure": "a measured one from the Crystallography Open Database"}, "ground_state": {"method": "r²SCAN+rVV10", "program": "dft", "energy_above_hull_meV_per_atom": 17, "magnetic_order": "antiferromagnetic"}, "notes_on_the_results": {"notes": ["Electrons: 85 mₑ at 12° from c, 180 at 27° from the normal to the ac plane and 290 at 24° from a, with a harmonic mean of 140. Their density-of-states mass, with all bands and valleys, is 23.6 mₑ. At the edge's own wavevector, the next band of its spin lies 1.25 eV higher. Among the states within 0.1 eV of the edge, that vertical distance is no smaller.", "Holes: 30.5 mₑ at 15° from c, 56 at 15° from [110] and 230 at 28° from [1−10], with a harmonic mean of 55. Their density-of-states mass, with all bands and valleys, is 19.0 mₑ. At the edge's own wavevector, the next band of its spin lies 0.48 eV lower. Among the states within 0.1 eV of the edge, that vertical distance falls to about 0.28 eV.", "The gap of these bands, 1.99 eV, is well under HSE06's, 4.34, but HSE06 can overstate the gaps of such compounds, so either may be the nearer.", "The magnetic cell is twice as large as the crystal's primitive cell. That folds the bands, so the next band can be the same one, brought from another wavevector."]}, "run_times": {"this_property": ["r²SCAN+rVV10 single point with band energies, 4 runs (44 atoms, 120 k-points, spin-polarised): from 28 s (bands at 40 k-points) to 75 s (bands at 320 k-points) on 16 vCPUs (AMD EPYC), summing to 3.4 min.", "BoltzTraP2, band interpolation and Boltzmann transport (44 atoms, 6 bands, 100 irreducible k-points): 5 s on 4 vCPUs (Intel Xeon).", "Together these used 54 vCPU-minutes."]}}